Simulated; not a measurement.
{"formula": "K3Ga2(PO4)3", "space_group": "Pna2_1", "property": "spin–orbit splittings at the band edges", "method": {"name": "r²SCAN with spin–orbit coupling", "program": "dft", "known_error": "In our tests on 11 semiconductors with no atom heavier than tellurium, r²SCAN's split-off energies were typically 5% under the measured ones (in Carrier and Wei, arXiv:cond-mat/0403409), while its gaps are usually too narrow, and its spin splittings have had only one test against measurement (Sakano et al., arXiv:1205.3005)."}, "notes": ["The bands, and so the gap, were made self-consistent with spin–orbit coupling, with no atom moved.", "The remaining notes are on the crystal's structure and ground state.", "The gap in r²SCAN is typically 20 to 30% too narrow, by our tests."], "values": {"r²SCAN_gap_without_the_coupling_eV": 4.6, "r²SCAN_gap_with_the_coupling_eV": 4.6, "valence_top_at": "Γ", "conduction_bottom_at": "Γ", "valence_spin_splitting_meV": 0, "conduction_spin_splitting_meV": 0, "conduction_spin_splitting_coefficient_α_eV_Å": "under 0.05"}, "structure": {"cell": {"a": 8.697, "b": 17.047, "c": 8.424}, "sites": [["K", "4a", 0.0084, 0.098, 0], ["K", "4a", 0.0478, 0.8527, 0.0281], ["K", "4a", 0.1804, 0.4902, 0.726], ["Ga", "4a", 0.1319, 0.3321, 0.1839], ["Ga", "4a", 0.1535, 0.6595, 0.197], ["P", "4a", 0.1517, 0.2853, 0.837], ["P", "4a", 0.2043, 0.6867, 0.8282], ["P", "4a", 0.2379, 0.9974, 0.7565], ["O", "4a", 0.0312, 0.29, 0.701], ["O", "4a", 0.0355, 0.6576, 0.8133], ["O", "4a", 0.0602, 0.2955, 0.9944], ["O", "4a", 0.0933, 0.0353, 0.6937], ["O", "4a", 0.1209, 0.556, 0.2319], ["O", "4a", 0.1822, 0.1333, 0.2509], ["O", "4a", 0.209, 0.1987, 0.8406], ["O", "4a", 0.2098, 0.7728, 0.7652], ["O", "4a", 0.219, 0.4268, 0.1438], ["O", "4a", 0.2214, 0.8435, 0.3134], ["O", "4a", 0.2318, 0.9715, 0.9276], ["O", "4a", 0.2366, 0.6931, 0.0091]], "relaxed_in": "r²SCAN", "starting_structure": "a measured one from the Crystallography Open Database"}, "ground_state": {"method": "r²SCAN", "program": "dft", "energy_above_hull_meV_per_atom": 0, "magnetic_order": "none"}, "notes_on_the_results": {"notes": ["Without the coupling, neither edge is a threefold level that lies clear of the other bands, so no split-off energy is given.", "Spins at the valence edge: the band's two branches lie within 1 meV of each other. At Γ the level is fourfold, or nearly, so no one linear coefficient describes it.", "Spins at the conduction edge: the band's two branches lie within 1 meV of each other. Near Γ they have no splitting that is linear in k, or one with a coefficient under 0.05 eV Å."]}, "run_times": {"this_property": ["r²SCAN+SOC single point with band energies (80 atoms, 8 k-points, with a search for the band edges over many further k-points): 19 min on 16 vCPUs (Intel Xeon)."]}}